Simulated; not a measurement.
{"title": "Selective deposition: Ru(EtCp)₂ [bis(ethylcyclopentadienyl)ruthenium] on a layer of the inhibitor SiMe₃(NMe₂) [(dimethylamino)trimethylsilane] on bare amorphous Al₂O₃", "layer": {"each_molecule_binds_by": "SiMe₃(NMe₂) → SiC₄H₁₂N* + CH₃*", "molecules_in_the_full_cell": 1, "molecules_per_nm2": 0.9, "note": "The layer is taken as given here, whether or not it would form and last at a process's temperature."}, "notation": "A star marks what is bound to the surface, and an inhibitor's group is written as its formula in square brackets.", "series": [{"series": "Selective deposition: Ru(EtCp)₂ [bis(ethylcyclopentadienyl)ruthenium] on a layer of SiMe₃(NMe₂) [(dimethylamino)trimethylsilane] on each surface", "what_changes": "the surface"}, {"series": "Selective deposition: each precursor on a layer of SiMe₃(NMe₂) [(dimethylamino)trimethylsilane] on bare amorphous Al₂O₃", "what_changes": "the precursor"}, {"series": "Selective deposition: Ru(EtCp)₂ [bis(ethylcyclopentadienyl)ruthenium] on a layer of each inhibitor on bare amorphous Al₂O₃", "what_changes": "the inhibitor"}], "method": {"slab": "The slab was cut from a glass that the learned potential PET-MAD-S 1.6 quenched from the melt, and that r²SCAN+rVV10 relaxed to zero stress. Its lower part is held, and carries three split water molecules. That potential placed the water, and annealed the slab, and r²SCAN+rVV10 then chose among several forms. Learned potentials proposed the layer's packing. For this record DFT relaxed all but the 52 held atoms of the slab's 121 (Al₃₆SiC₅H₂₁NO₅₇), in a periodic cell of 10.36 by 10.70 Å at 90° (1.11 nm²) that is 30 Å high.", "dft": "Plane-wave PAW DFT, with a cutoff of 540 eV (around which the plane waves fade out), the Γ point alone, Gaussian smearing of 0.01 eV and a dipole correction. Each gas is one molecule in a box, at the same cutoff. Structures were converged on r²SCAN+rVV10's own forces, to 0.05 eV/Å, or at worst 0.1, unless a doubt says otherwise, by our optimiser, in which a learned potential only chooses the next point. Each energy is then a single point with a search for lower electronic states, magnetic ones included. The values in HSE06-D3(BJ), optB88-vdW, rev-vdW-DF2 and ωB97M-V are such single points on r²SCAN+rVV10's structures, and not those methods' own minima or saddles.", "search": "The structures were proposed by the potential PET-MAD (PET-MAD-S 1.6, learned from r²SCAN without spin), with D3(BJ) added. For binding, the whole precursor was dropped on the layer from up to 32 starts, and the lowest were briefly annealed with the layer. A reaction's own start counts as bound too, unless the potential's way in to it has a hump that would hinder it. A lower start behind such a hump is noted, or listed as a reaction if it binds by over 1.8 eV. Each search's energies count from the lowest, in DFT, of a few forms of the layer alone, among them any lower one that it had itself made. These reactions were searched, unless a note says otherwise: the sort that is fastest on the clean face and up to two others, at the roomiest places that the layer leaves, and the likeliest of a few sorts of attack on the inhibitor. For each, the precursor was lowered into the layer from up to 32 starts, held with its bonds half made, and annealed. The lowest structures were climbed to saddles, or scanned along those bonds. Where the top was low, the precursor was also drawn back out by stages, to look for a higher point on its way in. DFT then converged the best path's top and its products, but didn't follow the path between them. A saddle has a negative curvature in DFT along the reacting bonds, and may have soft unstable motions besides. Where none was reached, the top is a structure that springs held, without the springs' energy, which can lie above or below the true saddle. Where the way in has a top too, the values are for the one whose free energy at 500 K is estimated to be higher, and each rate takes whichever is higher by its own method and temperature. A second learned potential also annealed some of the best structures, and its structure is used where DFT found that clearly lower. A lower pose or path, or another reaction altogether, may exist.", "states": "All of these are r²SCAN+rVV10's, unless a key names another method. An atom's number is its place in the cell, and a bonded neighbour is any atom within about 1.3 times the sum of the covalent radii, which at a saddle can be a mere contact. Energies count from the surface before the step, with any arriving gas far away. A slab's gap and edges are those of the whole thin slab at its k-points, surface states and underside included, so they aren't the material's own. The dipole is the whole cell's, and is positive where its positive end is on top. The room above a site is the mean distance to the inhibitors' nearest heavy atom from points 1.5, 3 and 4.5 Å above it, each counted up to 6 Å.", "rates": "Rates are by transition-state theory, from each named method's energies on r²SCAN+rVV10's structures, with a value for each temperature. The spread is the range of the methods' logarithms. rev-vdW-DF2 and optB88-vdW are close kin, so their agreement shows little. Gases are ideal, with their translation, rigid rotation, symmetry number and spin. Estimated vibrations come from a rule of ours, which turns a gas's rigid motions into soft vibrations and is fitted to calculated ones, so their prefactors are only typical ones. On 919 calculated states, most of them outside that fit, it misses the free energy's thermal part by 12% on average (about 13-fold in a rate at 280 °C), and by far more with bulky ligands, so it's shifted to match a like calculated state where there is one. Every site is taken to cover 0.2 nm², to match the calculated one, to ignore its neighbours and to trap each molecule that strikes it while it's empty. Desorption follows from that by detailed balance. “At once” marks a constant over kT/h, about 10¹³ s⁻¹, where this theory fails and no spread is given. Tunnelling, other conformers and a weakly bound molecule's free gliding are left out, so the spread isn't the whole error. These are single steps on an ideal face, and not rates of growth."}, "known_errors": ["This method's transition states missed our check against measurements: r²SCAN+rVV10 put 18 of 19, mostly of small molecules on silicon and metals, lower against the gas than experiments do, and was off by 0.38 eV on average (76% of their mean size, or 3.7 decades in a rate at 250 °C), and rev-vdW-DF2 by 0.30 eV (59%). A second check judged r²SCAN+rVV10's mean errors by pass marks that we fixed beforehand. Its measurements are mostly of small molecules, and its desorptions mostly of weakly bound ones, near 200 K. The 55 free-energy barriers to desorption from metals were 22% off, mostly too high, which passes, but is no better than guessing one value for all (rev-vdW-DF2 was 30% off, mostly too low, and misses). Without Au and Ag r²SCAN+rVV10's error is 32%, which would miss. The 31 on bare oxides and graphite were 18% off, which passes (rev-vdW-DF2 was 29% off, and misses). The 20 prefactors of desorption were 1.5 decades off, mostly too high, which only just passes, but is no better than guessing one value for all. The 16 free-energy barriers to a first reaction on metals were 26% off, mostly too low, which misses (rev-vdW-DF2 was 26% off, mostly too low, and misses). The 14 free-energy barriers to a layer's decomposition on metals were 51% off, mostly too high, which misses, and is no better than guessing one value for all (rev-vdW-DF2 was 50% off, and misses). The worst was four times too high, in a perfect layer that left its fragments no free site, and 3 more layers gave no value. The 10 chances that a precursor reacts at a collision were 4.2 decades off, too high in 8, which misses, and is no better than guessing one value for all (rev-vdW-DF2 was 4.0 decades off, too high in 8, and misses). About half of those references are our estimates from the dose that saturates a face, whereas the calculation is for its best site. The 12 chances that H₂ or CH₄ reacts at a collision with a metal were 1.6 decades off, too high in 12, which passes (rev-vdW-DF2 was 1.0 decades off, too high in 10, and passes). The 43 full layers' densities were 27% off, which misses. On metals the outcome was right for 42 of 43 molecules that react on heating, and 18 of 27 that leave whole, which misses. Another 5 of its slowest cases hadn't ended. No rate was checked for a precursor of Mo, Ru or Hf, on a native oxide, or for any precursor on a layer.", "The layer is one packing in a small periodic cell, on an ideal slab, and a missing molecule repeats in every cell. A real layer has a range of gaps, and boundaries and dirt, and can spread aside to make room. A co-reactant can also change it, as by hydrolysing a silane's remaining ligands. So these numbers don't say whether a real film grows. No barrier in a layer has been checked against a measurement.", "Forty cases on layers were searched again, from another seed and with twice the effort. In r²SCAN+rVV10, 76 bound states moved by 0.06 eV on average (5% of the binding), and three were lower by 0.2 to 0.9 eV. 126 reactions' tops moved by 0.15 eV (13% of their mean distance from the gas's level): 12 were lower by 0.2 to 1.3 eV, and 14 higher by 0.2 to 1.0. So the fastest rate at 250 °C moved over a hundredfold on 17 of 75 faces. Both searches share their potentials and their rules for sites, and can miss the same path.", "Outside the rates, energies are electronic ones, extrapolated to no smearing, with no zero-point, thermal or entropy terms and no spin–orbit coupling. They hold for this slab and coverage, and the slab's size wasn't varied for this case.", "These are calculated steps on ideal slabs, and no forecast of whether or where a film grows, even where the methods agree. A rule that we built on such steps called 22 of 50 published cases of selective deposition rightly (44%), where always saying “no selectivity” gets 25."], "doubts": ["This is one patch of 1.1 nm² of one glass, whose sites differ from each other and from other patches'."], "on_the_full_layer": {"the_layer_alone": {"room_above_the_roomiest_site_Å": 4.4, "gap_eV": {"r²SCAN+rVV10": 4.25, "HSE06-D3(BJ)": 5.04}, "band_edges_from_the_vacuum_eV": {"r²SCAN+rVV10": {"highest_filled": -5.12, "lowest_empty": -0.87}, "HSE06-D3(BJ)": {"highest_filled": -5.74, "lowest_empty": -0.7}}, "dipole_e_Å": 0.59}, "binding": {"value": {"quantity": "adsorption energy of the whole precursor, which is negative where it binds", "eV": {"r²SCAN+rVV10": -1.22, "HSE06-D3(BJ)": -1.39, "optB88-vdW": -1.53, "rev-vdW-DF2": -1.12, "ωB97M-V": -1.39}, "agreement": "The slab's 5 methods with dispersion agree on the sign, and span 0.41 eV, or 34% of r²SCAN+rVV10's value."}, "held_by": "no bond or hydrogen bond, going by distances", "shortest_distances_Å": {"its H to the face's Al": 2.98}, "height_of_its_Ru_above_the_undisturbed_layer's_highest_heavy_atom_Å": 0.6, "bader_charge_of_the_bound_molecule_e": -0.02}, "reactions": [{"sort": "scission of its Ru–EtCp bond", "equation": "Ru(EtCp)₂ → Ru(EtCp)* + EtCp*", "outcome": "Its products didn't keep their bonds as DFT relaxed them."}, {"sort": "an attack across the Si–O bond that anchors the inhibitor", "equation": "O–[C₄H₁₂NSi]* + Ru(EtCp)₂ → O–Ru(EtCp)* + [C₄H₁₂NSi]EtCp*", "outcome": "Its products didn't keep their bonds as DFT relaxed them."}], "rates": {"celsius": [150, 250, 350], "gas_pressure_Pa": 10, "log10_collisions_with_a_site_per_second": [4.2, 4.1, 4.1], "the_whole_molecule": {"vibrations": "estimated", "entropy_of_adsorption_J_per_mol_K_at_250_C_and_1_bar": -198, "desorption": {"log10_prefactor_per_second_at_250_C": 18.2, "arrhenius_activation_energy_eV_at_250_C": {"r²SCAN+rVV10": 1.11, "rev-vdW-DF2": 1.0, "optB88-vdW": 1.41, "HSE06-D3(BJ)": 1.28, "ωB97M-V": 1.28}, "log10_rate_constant_per_second": {"r²SCAN+rVV10": [5.0, 7.6, 9.3], "rev-vdW-DF2": [6.3, 8.6, 10.1], "optB88-vdW": [1.4, 4.6, 6.8], "HSE06-D3(BJ)": [3.0, 5.9, 7.9], "ωB97M-V": [3.0, 5.9, 7.9], "spread": [4.9, 4.0, 3.3]}}, "log10_share_of_sites_taken_if_it_did_not_react": {"r²SCAN+rVV10": [-0.9, -3.4, -5.2], "rev-vdW-DF2": [-2.1, -4.4, -6.0], "optB88-vdW": [0.0, -0.6, -2.7], "HSE06-D3(BJ)": [0.0, -1.8, -3.8], "ωB97M-V": [0.0, -1.8, -3.8], "spread": [2.1, 3.8, 3.3]}}}, "notes_on_the_results": {"doubts": ["No reaction with lasting products was found, which doesn't show that there is none."]}}, "run_times": ["annealing of the layer with the learned potential PET-MAD and D3(BJ) (121 atoms): 426 s on 16 vCPUs (AMD EPYC).", "search for the precursor's poses on the layer with the learned potential PET-MAD and D3(BJ) (154 atoms): 775 s on 16 vCPUs (Intel Xeon).", "search for the precursor's reaction in the layer with the learned potential PET-MAD and D3(BJ), 2 runs (154 atoms): 2,818 to 4,369 s each on 16 vCPUs (AMD EPYC).", "r²SCAN+rVV10 relaxation of a molecule in the DFT code, with the learned potential PET-MAD choosing the steps, 2 runs (33 atoms): 48 to 336 s each on 16 vCPUs (AMD EPYC).", "r²SCAN+rVV10 single point of a molecule in the DFT code, with a search for lower electronic states (33 atoms): 36 s on 16 vCPUs (AMD EPYC).", "r²SCAN+rVV10 relaxation, with the learned potential PET-MAD choosing the steps, 7 runs (121 to 154 atoms): 18 to 231 s each on 16 vCPUs (AMD EPYC, Intel Xeon).", "anneals by molecular dynamics, and relaxations with a learned potential, and not DFT (154 atoms): 154 s on one shared H100.", "r²SCAN+rVV10 single point, with a search for lower electronic states, 2 runs (121 to 154 atoms): 41 to 102 s each on 16 vCPUs (AMD EPYC).", "rev-vdW-DF2 single point, with a search for lower electronic states, 2 runs (121 to 154 atoms): 65 to 101 s each on 16 vCPUs (AMD EPYC, Intel Xeon).", "optB88-vdW single point, with a search for lower electronic states, 2 runs (121 to 154 atoms): 42 to 43 s each on 16 vCPUs (AMD EPYC).", "HSE06-D3(BJ) single point, with a search for lower electronic states, 2 runs (121 to 154 atoms): 241 to 437 s each on 16 vCPUs (AMD EPYC, Intel Xeon).", "ωB97M-V single point, with a search for lower electronic states, 2 runs (121 to 154 atoms): 657 to 1,772 s each on 16 vCPUs (Intel Xeon).", "rev-vdW-DF2 single point of a molecule in the DFT code, with a search for lower electronic states (33 atoms): 32 s on 16 vCPUs (AMD EPYC).", "optB88-vdW single point of a molecule in the DFT code, with a search for lower electronic states (33 atoms): 22 s on 16 vCPUs (AMD EPYC).", "HSE06-D3(BJ) single point of a molecule in the DFT code, with a search for lower electronic states (33 atoms): 10 s on one H200.", "ωB97M-V single point of a molecule in the DFT code, with a search for lower electronic states (33 atoms): 20 s on one H200."]}